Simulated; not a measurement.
{"formula": "NiMnO3", "space_group": "R-3", "property": "surface energy and band edges", "of": {"face": "(0 1 -1 2)", "termination": "O, with O at 0.15 Å and Ni at 0.41 Å beneath it as cut"}, "method": {"name": "r²SCAN+U (U = 2.4 eV on Ni and 1.7 eV on Mn) on a slab, with HSE06 for the band edges that are marked so", "program": "dft", "known_error": "Magnets with a gap are untested, and on ten faces of other crystals ionisation energies were on average 0.8 eV too low in r²SCAN and 0.4 eV off in HSE06, and up to 1.7 and 1.1 too low. No slab in those tests had a U."}, "notes": ["The slab was started in the crystal's magnetic order, and no other was tried at the face.", "The band edges are the crystal's own, and leave out the face's states in the gap.", "The moments are sizes, for each element's outermost atoms, however deep those lie. Each is within a sphere whose radius is about 0.4 of its atom's shortest bond, so a change in that bond at the face changes the value by that alone.", "The cut breaks 7.6 Mn–O (1.88 Å) and 7.6 Ni–O (1.99 Å) bonds per nm², for the two new faces together.", "With a U, the d or f electrons at a face may have several states, and no other was sought.", "The slab is bare and stoichiometric. A learned potential (PET-OMat) chose its cut and starting positions, from which r²SCAN+U relaxed it, with its middle held. A reconstruction may have been missed.", "The remaining notes are on the crystal's structure and ground state.", "In our tests on oxides, the gap in r²SCAN with a U missed measured ones by 0.5 eV on average, and was about as often too wide as too narrow.", "r²SCAN+U can choose the wrong magnetic order, or give one to a crystal that really has none."], "structure": {"cell": {"a": 4.908, "c": 13.618}, "sites": [["Ni", "6c", 0, 0, 0.1441], ["Mn", "6c", 0, 0, 0.3433], ["O", "18f", 0.0192, 0.3148, 0.2554]], "relaxed_in": "r²SCAN+U (U = 2.4 eV on Ni and 1.7 eV on Mn)", "starting_structure": "a calculated one from the Materials Project", "slab": {"atoms": 50, "thickness_A": 18.0, "surface_cell": {"a": 4.91, "b": 5.35, "gamma": 90.0}}}, "values": {"surface_energy_J_per_m2": 1.46, "ionisation_energy_eV": 6.72, "electron_affinity_eV": 4.49, "ionisation_energy_hse06_eV": 7.29, "electron_affinity_hse06_eV": 4.07, "gap_at_face_eV": 1.53, "filled_surface_states_above_valence_top_eV": 0.29, "empty_surface_states_below_conduction_bottom_eV": 0.41, "tensile_surface_stress_averaged_over_directions_N_per_m": 0.3, "outer_atoms_move_out_from_slab_middle_A": {"O": -0.06}, "moment_within_spheres_of_topmost_atoms_μB": {"Ni": 1.62, "Mn": 2.51}, "their_moment_within_spheres_in_the_crystal_μB": {"Ni": 1.66, "Mn": 2.57}}, "ground_state": {"method": "r²SCAN+U", "program": "dft", "energy_above_hull_meV_per_atom": 0, "magnetic_order": "ferrimagnetic"}, "run_times": {"this_property": ["The learned potential PET-OMat, first guess at the structure, which DFT may not use (10 atoms): 10 s on 4 vCPUs (AMD EPYC).", "The learned potential PET-OMat, screening and relaxations of candidate slabs, 3 runs (at most 96 atoms): from 51 s (1 face) to 4.2 min (14 faces) on 16 vCPUs (Intel Xeon), summing to 5.9 min.", "r²SCAN+U relaxation in a fixed cell, 6 runs (spin-polarised, cell with vacuum): from 15 s (30 atoms, 16 k-points, 5 steps) to 53 s (60 atoms, 12 k-points, 4 steps) on 16 vCPUs (AMD EPYC), summing to 3.3 min.", "r²SCAN+U single point, 8 runs (spin-polarised, cell with vacuum): from 10 s (30 atoms, 25 k-points) to 64 s (50 atoms, 20 k-points) on 16 vCPUs (AMD EPYC), summing to 3.9 min.", "r²SCAN+U single point, 4 runs (spin-polarised): from 16 s (10 atoms, 150 k-points) to 18 s (10 atoms, 140 k-points) on 4 vCPUs (AMD EPYC), summing to 68 s.", "r²SCAN+U single point with band energies, 3 runs (spin-polarised, cell with vacuum): from 50 s (50 atoms, 25 k-points, bands at 14 k-points) to 2.5 min (60 atoms, 15 k-points, bands at 29 k-points) on 16 vCPUs (AMD EPYC), summing to 4.9 min.", "r²SCAN+U single point with band energies (10 atoms, 81 k-points, bands at 1 k-point, spin-polarised): 7 s on 4 vCPUs (AMD EPYC).", "HSE06 single point with band energies (10 atoms, 81 k-points, bands at 6 k-points, spin-polarised): 23 s on 16 vCPUs (AMD EPYC).", "HSE06 single point, 3 runs (spin-polarised, cell with vacuum): from 6.8 min (30 atoms, 9 k-points) to 16 min (40 atoms, 6 k-points) on 16 vCPUs (AMD EPYC), summing to 33 min.", "Together these used 14 vCPU-hours.", "These runs were for 3 cuts of its faces together."]}}